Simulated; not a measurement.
{"formula": "Mg2Ag9Ga", "space_group": "P4/mmm", "property": "electric field gradients and quadrupole couplings", "method": {"name": "r²SCAN", "program": "dft", "known_error": "In our tests on 74 crystals, 83 quadrupole couplings of various elements lay typically 10% from the measured ones, and within 25% four times in five, though small ones can be far off."}, "caution": "Some of these results are doubtful; see the notes after them.", "values": {"sites": null}, "structure": {"cell": {"a": 4.136, "c": 12.123}, "sites": [["Mg", "2g", 0, 0, 0.3326], ["Ag", "1c", 0.5, 0.5, 0], ["Ag", "2e", 0, 0.5, 0.5], ["Ag", "2h", 0.5, 0.5, 0.3319], ["Ag", "4i", 0, 0.5, 0.1639], ["Ga", "1a", 0, 0, 0]], "relaxed_in": "r²SCAN", "starting_structure": "a calculated one from the Alexandria database"}, "ground_state": {"method": "r²SCAN", "program": "dft", "energy_above_hull_meV_per_atom": 14, "magnetic_order": "none"}, "notes_on_the_results": {"notes": ["The gradients are for atoms at rest. Vzz is the tensor's principal value of largest size, in 10²¹ V/m², and η its asymmetry. C_Q is the size of eQVzz/h, for ⁶⁹Ga, which has spin 3/2 and Q = +171 mb (Stone, IAEA, INDC(NDS)-0833, 2021). A site's number counts its element's sites in the structure's order. None is given as a value, since a gradient at Ga didn't settle.", "The gradient at Ga didn't settle, since its Vzz of about −0.73 changes by 0.41 on a coarser mesh of k-points.", "Vzz at other sites: Mg +0.17, Ag1 −2.62, Ag2 −3.69, Ag3 −3.16, Ag4 −3.21.", "At another element's site that isn't called unsure, a coarser mesh of k-points may change the gradient by up to a quarter, or by 0.04 × 10²¹ V/m² where it is small."]}, "run_times": {"this_property": ["r²SCAN single point with electric field gradients (12 atoms, 968 k-points): 11 s on 16 vCPUs (AMD EPYC).", "r²SCAN single point with electric field gradients (12 atoms, 432 k-points): 22 s on 4 vCPUs (AMD EPYC).", "Together these used 4.4 vCPU-minutes."]}}